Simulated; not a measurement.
{"formula": "Ag7TaS6", "space_group": "Pc", "property": "point defect", "of": {"defect": "Ag vacancy", "site": ["Ag", "2a", 0.6183, 0.2134, 0.7972]}, "method": {"name": "HSE06 supercell at one k-point, with the atoms held where r²SCAN left them after a search in PBEsol, and corrected for its size", "program": "VASP 6.6.1, with our DFT code for the band gap and the permittivities, and pydefect 0.10.1 for the correction"}, "notes": ["Only the nearest neighbours are listed, so longer bonds may be left out.", "The remaining notes are on the crystal's structure and ground state.", "r²SCAN puts Cu's and Ag's filled d levels too high, so such a compound's gap is typically 0.6 to 1.1 eV too narrow, and can close."], "caution": "Some of these results are doubtful; see the notes after them.", "structure": {"cell": {"a": 7.75, "b": 7.264, "c": 13.249, "beta": 126.58}, "sites": [["Ag", "2a", 0, 0.0147, 0], ["Ag", "2a", 0.0302, 0.4277, 0.9606], ["Ag", "2a", 0.2802, 0.4695, 0.7588], ["Ag", "2a", 0.4436, 0.1406, 0.9361], ["Ag", "2a", 0.6183, 0.2134, 0.7972], ["Ag", "2a", 0.8293, 0.344, 0.5662], ["Ag", "2a", 0.9599, 0.0347, 0.1987], ["Ta", "2a", 0.5727, 0.2479, 0.2615], ["S", "2a", 0.4624, 0.2341, 0.3892], ["S", "2a", 0.4212, 0.0115, 0.1198], ["S", "2a", 0.443, 0.4931, 0.6381], ["S", "2a", 0.8188, 0.273, 0.0325], ["S", "2a", 0.9391, 0.2471, 0.3629], ["S", "2a", 1.0669, 0.2691, 0.7964]], "relaxed_in": "r²SCAN", "starting_structure": "a measured one from the Crystallography Open Database"}, "values": {"host_band_gap_eV": 1.69, "stable_charges": [0, -1], "transition_levels": [{"charges": "0/-1", "above_valence_band_eV": null, "below_conduction_band_eV": null}]}, "ground_state": {"method": "r²SCAN", "program": "our DFT code", "energy_above_hull_meV_per_atom": 8, "magnetic_order": "none"}, "notes_on_the_results": {"notes": ["Charges from +1 to −1 were calculated, in a supercell of 56 atoms whose images lie 10.6 Å apart. There, at one mean-value k-point, away from Γ, VASP relaxed 14 defect structures with PBEsol, and then, with r²SCAN, the best at each charge that the defect held. A relaxation stops, often at its first step in the second functional, once it is predicted to gain under 4 meV more in the first or 8 meV in the second, and that gain is counted. One that runs out of steps may have up to 50 meV left. The size correction (after Kumagai and Oba) uses a static permittivity taken as 12.2 to 17.5 by axis. In our DFT code's perturbation theory with r²SCAN a polar vibration is too near zero in frequency to fix the permittivity, and that vibration is taken as real and very soft. Of three sites it is on the one that is lowest at a charge of −1, by 0.01 and 0.04 eV in PBEsol. Its other charges were started only there, and on another site its levels may differ. Of the seven sites that Ag has, only three were calculated.", "VASP then ran HSE06 on two of the defect's structures and on the perfect cell, with the atoms held. Those are the states that were stable in r²SCAN or might become so, and the hybrid hasn't tested any other charge. The valence-band top is the perfect cell's highest level, moved by r²SCAN's step from its k-point to the true top, and the gap of 1.7 eV is HSE06's by our DFT code. These values leave out spin–orbit coupling, which hardly changes the ground state's gap.", "A carrier is widely spread in the hybrid. In so small a cell its exchange with itself and the size correction then make its level too deep, so that isn't settled. In our tests such acceptors came out 0.15 to 0.35 eV deeper than measured.", "As the Fermi level rises through the gap, the defect's charge goes from 0 to −1. (0/−1) isn't settled, and came out 0.10 eV above the valence-band top and 1.59 eV below the conduction-band bottom. No positive state was found to be stable in the gap.", "Counting from the valence-band top, the study from r²SCAN's energies, in the same gap, has (0/−1) shallow, about 0.07 eV from the valence-band top by a hydrogen-like model.", "At a charge of −1, one Ag atom nearby moves 1.3 Å, to lie between two empty sites, and then has 4 S at 2.56 to 2.77 Å and 1 Ag at 2.93 Å. At a charge of 0, with one unpaired electron, one Ag atom nearby moves 1.3 Å, to lie between two empty sites, and then has 4 S at 2.63 to 2.78 Å, 2 Ag at 2.85 to 3.20 Å and 1 Ta at 3.16 Å.", "At a charge of 0 a carrier has a wide orbital, which in so small a cell gains up to 0.11 eV too much by exchange with itself, so it may be bound that much less.", "The remaining notes are on the crystal's structure and ground state.", "The crystal's relaxation moved far from the starting structure.", "Learned potentials relaxed some other structures of this formula and put them higher, and DFT didn't calculate them, so one may still be lower."], "on_the_method": {"known_error": "This sort of defect wasn't checked systematically, but donors' levels deeper than 0.1 eV were 0.3 eV from measured ones on average, and anion vacancies' 0.5 eV."}}, "run_times": {"this_property": ["Our DFT code, r²SCAN single point (28 atoms, 18 k-points): 32 s on 4 vCPUs (AMD EPYC).", "Our DFT code, HSE06 single point with band energies (28 atoms, 24 k-points, bands at 3 k-points): 7.0 min on 32 vCPUs (AMD EPYC).", "Our DFT code, r²SCAN single point with band energies (28 atoms, 32 k-points, bands at 4 k-points): 16 s on 16 vCPUs (AMD EPYC).", "Our DFT code, r²SCAN DFPT Γ-point phonons, permittivity and Born charges with their ground state (28 atoms, 36 k-points, further k-points of its own for the field's response): 8.7 min on 16 vCPUs (AMD EPYC).", "Our DFT code, r²SCAN DFPT Γ-point phonons with their ground state (28 atoms, 150 k-points): 22 min on 16 vCPUs (AMD EPYC).", "pydefect, finite-size charge corrections, 14 runs: 2 to 4 s each on 4 vCPUs (AMD EPYC), summing to 30 s.", "Its runs, timed or not, include those on the perfect crystal, and the semilocal search for the defect's structures."]}}